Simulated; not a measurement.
{"subject": "Diffusion of one Co adatom on two layers of pseudomorphic Ag on Mo(110)", "series": ["Adatoms on two layers of pseudomorphic Ag on Mo(110), in which the adatom changes", "Co adatoms on Mo(110), with a pseudomorphic cap beneath them, in which the cap changes"], "substrate": "The cell has Ag₃₂Mo₄₈ and one adatom, in 10.89 × 10.89 Å at 109°, and is 24.4 Å high. It was cut from the bcc crystal (a = 3.143 Å in r²SCAN+rVV10), with close-packed rows along x, and its lowest 32 atoms are held. The added element's arrangement is a chosen model, begun on the sites that continue the metal's own stacking, and wasn't compared with others, such as mixed, clustered or misfitted ones. The clean slab was relaxed in each semilocal method, also from one random shake, after which it distorted by up to 0.56 Å in r²SCAN+rVV10 (which lowers the cell by 0.04 eV). Each method keeps its own lowest structure, and the others' began from r²SCAN+rVV10's. The lowest site's slab was also relaxed without its adatom. That found nothing lower in r²SCAN+rVV10 and PBEsol. It ended under that clean slab, by 0.12 eV in RPBE (with atoms moved by up to 1.1 Å). So there adsorption energies count from that reconstructed layer, which this cell's size may select, and whose arrangement the site may or may not share. The clean surface's other values, the changes from it and the names of places are of the first structure. No other reconstruction was tried, whatever the real face does.", "method": {"r²SCAN+rVV10": "Plane-wave PAW in the DFT code, with a cutoff of 510 eV (the middle of a smooth one), 3 × 3 k-points centred on Γ, Gaussian smearing of 0.15 eV extrapolated to zero, and a dipole correction. Spin is collinear, with a free moment. Each site and saddle is converged to 0.03 eV/Å on DFT's own forces, and each saddle's DFT curvature along its path is negative or nearly zero, unless a doubt says otherwise. Forces had an SCF tolerance of 1e-6 eV an atom, which is looser than the default. Each energy had the default, and the program's search for lower electronic states.", "PBEsol": "Converged in the same way at its own lattice constant (-0.4%), with a cutoff of 420 eV. Its points began at r²SCAN+rVV10's, and it had no search of its own for other sites or paths.", "RPBE": "Converged in the same way at its own lattice constant (+1.0%), with a cutoff of 420 eV. r²SCAN+rVV10's points didn't give its barriers, so it had a search of its own, from those paths.", "search": "The learned potential PET-OMat-S v1.0.0, corrected to this case's 100 r²SCAN+rVV10 points, proposed the structures. From 9 unlike places it found 2 sites and traced 11 paths between sites, and 4 exchanges with one surface atom, of which DFT followed the lowest if it came within about 0.6 eV of the hops. Every energy here is DFT's, but which sites a saddle joins, and the stability of each point in other directions, rest on that corrected potential.", "left_out": "The energies have no zero-point or thermal part, and no spin–orbit coupling. The cell is neutral, and the surface has no defects but those named."}, "known_errors": ["No measurement on a strained, capped, alloyed or partly covered metal was compared. Against 87 measured barriers on flat faces, mostly of metals, r²SCAN+rVV10's median error is 26% (0.08 eV), more often too high than too low, which misses our mark of 20%. Between cases that share an adatom or a substrate and differ by over 0.1 eV, it has the right order in 169 of 186 pairs, with a mean error of 47% of the mean difference. The measurements have errors too, and those of different laboratories sometimes differ severalfold. On the 67 that all three have, the median errors are 25% in r²SCAN+rVV10, 26% in PBEsol and 19% in RPBE.", "Against 26 measured adsorption energies of metal atoms, nearly all on metals, r²SCAN+rVV10's median error is 26% (0.53 eV; always guessing the measured median gives 15%), and it binds too strongly in 21. That misses our mark of 10%.", "A harder search from other starts, begun on another potential, was made for 24 random cases of this sort. It changed none of 31 barriers by over 0.03 eV, and 2 more had a value in only one of the searches. Rearranged structures are only met by chance, and it met one over 0.1 eV below the usual search's lowest in 1 of those cases. In one its lowest site was 1.6 eV (20%) higher.", "In 15 random cases on flat metals, two more layers with a finer k-mesh and more vacuum changed barriers by a mean of 0.01 eV (2% of their mean size) and at most 0.03 eV, and adsorption energies by a mean of 0.04 eV (1% or less of their mean size) and at most 0.14 eV. In 1 case the larger cell gave no barrier. In one more the two cells' lowest sites were unlike structures, 2.8 eV apart.", "In 11 random cases on flat metals, a wider cell changed barriers by a mean of 0.01 eV (3% of their mean size) and at most 0.07 eV, and adsorption energies by a mean of 0.04 eV (1% of their mean size) and at most 0.11 eV. In one more the two cells' lowest sites were unlike structures, 1.1 eV apart."], "meanings": "An adsorption energy is from the clean slab and the free atom, and is negative where the atom binds. A barrier for hopping is the highest saddle on the lowest route that was found from the adatom's lowest site to a copy of it, less that site's energy. A structure counts as rearranged, and not as a site, if an atom of the slab has left its place, or if the adatom lies over 2 Å below where it would touch the slab from above (by covalent radii). In an exchange the adatom takes a surface atom's place, and that atom becomes the adatom. Its barrier also counts from the lowest site.", "doubts": ["Some of these results are doubtful; see the notes after them."], "energies_eV": {"barrier for hopping, in any other direction": {"r²SCAN+rVV10": 0.394, "PBEsol": 0.471}, "barrier for exchange with a surface atom": {"r²SCAN+rVV10": 0.762, "PBEsol": 0.813, "RPBE": 0.368}, "adsorption energy": {"r²SCAN+rVV10": -2.906, "PBEsol": -3.132, "RPBE": -2.073}}, "not_found": ["The barrier for hopping in the easiest direction isn't given in r²SCAN+rVV10 and PBEsol, as r²SCAN+rVV10's lowest route slides a whole endless row of the surface, which only so small a cell allows. That route's top lies 0.33 and 0.37 eV above the site.", "The barrier for hopping in the easiest direction isn't given in RPBE, as RPBE's lowest route slides a whole endless row of the surface, which only so small a cell allows. That route's top lies 0.19 eV above the site.", "The barrier for hopping in any other direction isn't given in RPBE, as RPBE's lowest route slides a whole endless row of the surface, which only so small a cell allows. That route's top lies 0.19 eV above the site.", "The adsorption energy in the rearranged structure isn't given in r²SCAN+rVV10, as a structure that it uses has a whole endless row of the surface slid along, which only so small a cell allows."], "agreement_between_methods": ["The adsorption energy spans 1.059 eV among these 3 methods, or 39% of their mean size.", "They agree on the sign of each energy that more than one of them gives."], "rates_per_second": {"about": "At 25, 100, 250 and 400 °C, for crossing one copy of that saddle from the site that its barrier counts from, by transition-state theory with no tunnelling or recrossing. Every method takes r²SCAN+rVV10's prefactors, which treat the adatom alone, on a held slab, as a quantum harmonic oscillator. The prefactors haven't been checked against measurements, and an error of 0.1 eV in a barrier changes a rate 49-fold at 25 °C and 5.6-fold at 400 °C.", "hopping, in any other direction": {"prefactor": "3.2e12, 3.2e12, 3.2e12, 3.2e12 (from vibrations of 3.4, 3.5 and 4.8 THz at the site, and 3.4 and 5.3 THz across the saddle)", "r²SCAN+rVV10": "7.0e5, 1.5e7, 5.1e8, 3.6e9", "PBEsol": "3.5e4, 1.4e6, 9.3e7, 9.5e8", "fastest_over_slowest": "20, 11, 5.5, 3.8"}, "exchange with a surface atom": {"prefactor": "3.2e12, 3.2e12, 3.2e12, 3.2e12 (assumed to be that for hopping in any other direction, so these rates may be tenfold off or more)", "r²SCAN+rVV10": "4.2e-1, 1.6e2, 1.5e5, 6.3e6", "PBEsol": "5.8e-2, 3.3e1, 4.7e4, 2.6e6", "RPBE": "1.9e6, 3.4e7, 9.1e8, 5.6e9", "fastest_over_slowest": "3.3e7, 1.0e6, 1.9e4, 2.1e3"}}, "routes_in_r²SCAN+rVV10": {"barrier for hopping, in any other direction": "The route runs across [001]. On the corrected potential the route has 2 moves, of 0.0 and 2.7 Å, and advances by (0.9, -2.6) Å. A move of under 0.3 Å is the surface's own rearrangement, such as a dimer's flip.", "barrier for exchange with a surface atom": "On the corrected potential the Ag atom that is pushed out ends 2.8 Å from where the adatom was, along [001]."}, "sites_and_saddles_in_r²SCAN+rVV10": {"lowest site": {"place": "a long bridge (the lattice's own site)", "nearest_neighbours_A": "1 Ag at 2.60, 1 Ag at 2.61, 1 Ag at 2.62, 1 Ag at 2.63", "height_over_the_clean_slab's_outermost_atom_A": 1.78, "most_displaced_atom_of_the_slab": "Ag, by 0.53 Å", "adatom's_Bader_charge_e": 0.22, "adatom's_Hirshfeld_moment_muB": 2.17, "cell's_moment_muB": 2.11, "change_in_the_work_function_eV": -0.18, "atoms_around_the_adatom_A": "Co 0.00 0.00 0.00; Ag -1.34 -1.29 -1.82; Ag 1.34 1.49 -1.67; Ag 1.42 -1.27 -1.80; Ag -1.41 1.47 -1.66; Ag -0.17 0.32 -4.06; Ag -0.15 -3.79 -1.77"}, "saddle of the hop in the easiest direction, whose barrier isn't given": {"energy_over_the_lowest_site_eV": 0.331, "nearest_neighbours_A": "1 Ag at 2.52, 1 Ag at 2.54, 1 Ag at 2.72", "height_over_the_clean_slab's_outermost_atom_A": 2.0, "most_displaced_atom_of_the_slab": "Ag, by 0.77 Å", "adatom's_Bader_charge_e": 0.2, "adatom's_Hirshfeld_moment_muB": 2.17, "cell's_moment_muB": 2.13, "change_in_the_work_function_eV": -0.25, "adatom's_rough_share_of_the_motion_along_the_path": 0.8, "atoms_around_the_adatom_A": "Co 0.00 0.00 0.00; Ag -1.40 -0.07 -2.09; Ag 1.54 -0.55 -1.94; Ag 0.54 1.99 -1.77; Ag -0.41 -2.59 -1.84; Ag -2.25 2.51 -1.94"}, "saddle of the hop in another direction": {"energy_over_the_lowest_site_eV": 0.394, "place": "a short bridge", "nearest_neighbours_A": "2 Ag at 2.51, 1 Ag at 2.97, 1 Ag at 2.99", "height_over_the_clean_slab's_outermost_atom_A": 1.94, "most_displaced_atom_of_the_slab": "Ag, by 0.29 Å", "adatom's_Bader_charge_e": 0.2, "adatom's_Hirshfeld_moment_muB": 2.17, "cell's_moment_muB": 2.12, "change_in_the_work_function_eV": -0.26, "adatom's_rough_share_of_the_motion_along_the_path": 0.91, "atoms_around_the_adatom_A": "Co 0.00 0.00 0.00; Ag 1.46 -0.09 -2.04; Ag -1.41 0.08 -2.08; Ag -0.30 -2.38 -1.75; Ag 0.42 2.39 -1.75; Ag -2.29 2.67 -1.93; Ag 2.41 -2.66 -1.89"}, "saddle of the exchange": {"energy_over_the_lowest_site_eV": 0.762, "nearest_neighbours_A": "1 Ag at 2.51, 1 Ag at 2.57, 2 Ag at 2.58", "height_over_the_clean_slab's_outermost_atom_A": 1.56, "most_displaced_atom_of_the_slab": "Ag, by 2.04 Å, with its neighbours 1 Co at 2.51, 1 Ag at 2.73, 2 Ag at 2.74 Å", "adatom's_Bader_charge_e": 0.24, "adatom's_Hirshfeld_moment_muB": 2.14, "cell's_moment_muB": 2.16, "change_in_the_work_function_eV": -0.07, "adatom's_rough_share_of_the_motion_along_the_path": 0.38, "atoms_around_the_adatom_A": "Co 0.00 0.00 0.00; Ag -1.46 -2.04 0.11; Ag 1.74 -1.01 -1.60; Ag -1.61 1.31 -1.53; Ag 1.13 1.69 -1.59; Ag -0.12 0.30 -3.82; Ag -3.42 -1.11 -1.55; Ag 0.02 -3.59 -1.59"}, "end of the exchange": {"nearest_neighbours_A": "1 Ag at 2.58, 1 Ag at 2.60, 1 Ag at 2.65, 1 Ag at 2.66, 1 Ag at 2.68, 1 Ag at 2.69, 1 Ag at 2.75, 1 Ag at 2.79, 1 Ag at 2.90", "height_over_the_clean_slab's_outermost_atom_A": -0.23, "most_displaced_atom_of_the_slab": "Ag, by 2.26 Å, with its neighbours 1 Co at 2.58, 1 Ag at 2.77, 1 Ag at 2.78, 1 Ag at 2.79 Å", "place": "in the place of the atom that it pushed out", "adatom's_Bader_charge_e": 0.3, "adatom's_Hirshfeld_moment_muB": 1.99, "cell's_moment_muB": 2.08, "change_in_the_work_function_eV": -0.19, "atoms_around_the_adatom_A": "Co 0.00 0.00 0.00; Ag -0.84 -1.20 2.12; Ag 0.43 1.37 -2.17; Ag 2.63 -0.15 0.28; Ag -1.07 2.42 0.23; Ag 0.63 -2.60 0.22; Ag -2.67 -0.13 0.30; Ag -1.31 -1.22 -2.09; Ag 1.41 -1.18 -2.10; Ag 1.64 2.38 0.22; Ag -2.29 1.32 -2.11; Ag -2.11 -2.81 0.24; Ag 3.16 1.32 -2.11"}, "rearranged structure": {"energy_over_the_lowest_site_eV": 0.0, "nearest_neighbours_A": "2 Ag at 2.60, 1 Ag at 2.62, 1 Ag at 2.63", "height_over_the_clean_slab's_outermost_atom_A": 1.78, "most_displaced_atom_of_the_slab": "Ag, by 1.52 Å, with its neighbours 1 Co at 2.60, 1 Ag at 2.71, 1 Ag at 2.75, 1 Ag at 2.76, 1 Ag at 2.77, 1 Ag at 2.81, 1 Ag at 2.88, 1 Ag at 2.90, 1 Ag at 3.07 Å", "adatom's_Bader_charge_e": 0.22, "adatom's_Hirshfeld_moment_muB": 2.17, "cell's_moment_muB": 2.11, "change_in_the_work_function_eV": -0.18, "atoms_around_the_adatom_A": "Co 0.00 0.00 0.00; Ag -0.77 -1.69 -1.81; Ag 0.95 1.76 -1.67; Ag -1.67 0.91 -1.80; Ag 1.85 -0.84 -1.67; Ag 0.35 -0.05 -4.06; Ag -3.53 -1.40 -1.77"}}, "in_the_other_searches": {"RPBE": {"lowest site": {"nearest_neighbours_A": "2 Ag at 2.65, 2 Ag at 2.70", "size_of_the_adatom's_moment_muB": 2.17}, "saddle of the easiest hop": {"nearest_neighbours_A": "2 Ag at 2.60, 1 Ag at 2.83, 1 Ag at 2.87", "size_of_the_adatom's_moment_muB": 2.16}}}, "clean_surface": {"work_function_eV": {"r²SCAN+rVV10": 4.47, "PBEsol": 4.57, "RPBE": 4.27}, "top_layer's_d_band_centre_from_the_Fermi_level_eV": {"r²SCAN+rVV10": {"Ag": -4.47}}}, "free_atom": {"moment_muB": {"r²SCAN+rVV10": 3.0, "PBEsol": 3.0, "RPBE": 3.0}}, "notes_on_the_results": {"doubts": ["r²SCAN+rVV10 converged on a lower minimum than the one given, which the search's last paths don't include, so it may have missed a lower site.", "RPBE converged on a lower minimum than the one given, which the search's last paths don't include, so it may have missed a lower site.", "The separate search in RPBE gave a lower barrier for exchange with a surface atom. Its saddle isn't quite r²SCAN+rVV10's, so the difference may be a missed path's, and not the functional's.", "At the saddle of the hop in the easiest direction an atom far from the adatom has moved by 0.7 Å, so its energy probably depends on the cell's size.", "At the rearranged structure an atom far from the adatom has moved by 1.2 Å, so its energy probably depends on the cell's size."]}, "run_times": ["r²SCAN+rVV10 relaxation of a bulk metal in the DFT code (1 atoms): 9 s on 8 vCPUs (AMD EPYC).", "r²SCAN+rVV10 relaxation of a clean slab (80 atoms): 612 s on 16 vCPUs (AMD EPYC).", "search for sites and paths on the learned potential PET-OMat-S v1.0.0 (81 atoms): 943 s on 8 vCPUs (AMD EPYC).", "r²SCAN+rVV10 single points that steer the search in the DFT code, 25 runs (81 atoms): 24 to 70 s each on one H100.", "search for sites and paths on the learned potential PET-OMat-S v1.0.0, corrected to the DFT points so far, 19 runs (81 atoms): 348 to 6,911 s each on 8 vCPUs (AMD EPYC, Intel Xeon).", "r²SCAN+rVV10 points that settle a minimum, and its search for lower states, in the DFT code, 7 runs (81 atoms): 56 to 75 s each on one H100.", "r²SCAN+rVV10 points that settle a saddle, and its search for lower states, in the DFT code, 9 runs (81 atoms): 75 to 222 s each on one H100.", "r²SCAN+rVV10 single point of a clean slab, with the search for lower states, in the DFT code, 2 runs (80 atoms): 39 to 58 s each on one H100.", "r²SCAN+rVV10 states of a free atom in the DFT code (1 atoms): 152 s on 8 vCPUs (AMD EPYC).", "r²SCAN+rVV10 single points for the adatom's vibrations in the DFT code, 3 runs (81 atoms): 75 to 126 s each on one H100.", "PBEsol relaxation of a bulk metal in the DFT code (1 atoms): 7 s on 8 vCPUs (AMD EPYC).", "PBEsol relaxation of a clean slab, 2 runs (80 atoms): 41 to 298 s each on 16 vCPUs (AMD EPYC).", "PBEsol single point of a clean slab, with the search for lower states, in the DFT code (80 atoms): 490 s on 16 vCPUs (AMD EPYC).", "PBEsol states of a free atom in the DFT code (1 atoms): 26 s on 8 vCPUs (AMD EPYC).", "PBEsol points that settle a minimum, and its search for lower states, in the DFT code (81 atoms): 60 s on one H100.", "PBEsol points that settle a saddle, and its search for lower states, in the DFT code, 4 runs (81 atoms): 58 to 93 s each on one H100.", "RPBE relaxation of a bulk metal in the DFT code (1 atoms): 7 s on 8 vCPUs (AMD EPYC).", "RPBE relaxation of a clean slab, 2 runs (80 atoms): 59 to 320 s each on 16 vCPUs (AMD EPYC).", "RPBE single point of a clean slab, with the search for lower states, in the DFT code (80 atoms): 504 s on 16 vCPUs (AMD EPYC).", "RPBE states of a free atom in the DFT code (1 atoms): 30 s on 8 vCPUs (AMD EPYC).", "RPBE points that settle a minimum, and its search for lower states, in the DFT code, 16 runs (81 atoms): 39 to 120 s each on one H100.", "RPBE points that settle a saddle, and its search for lower states, in the DFT code, 17 runs (81 atoms): 44 to 204 s each on one H100.", "RPBE single points that steer the search in the DFT code, 27 runs (81 atoms): 16 to 40 s each on one H100.", "search for sites and paths on the learned potential PET-OMat-S v1.0.0, corrected to the DFT points so far, 10 runs (81 atoms): 300 to 2,303 s each on 16 vCPUs (AMD EPYC, Intel Xeon).", "r²SCAN+rVV10 relaxation of a clean slab (80 atoms): 23 s on one H100.", "PBEsol relaxation of a clean slab (80 atoms): 17 s on one H100.", "PBEsol single point of a clean slab, with the search for lower states, in the DFT code (80 atoms): 26 s on one H100.", "RPBE relaxation of a clean slab (80 atoms): 15 s on one H100.", "RPBE single point of a clean slab, with the search for lower states, in the DFT code (80 atoms): 25 s on one H100."]}